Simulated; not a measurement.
{"formula": "Sc3SbO7", "space_group": "C222_1", "property": "relaxed structure and formation energy", "method": {"name": "r²SCAN", "program": "dft", "known_error": "On oxides and halides in our tests, it missed measured formation enthalpies by 0.07 eV per atom and volumes by 1% on average. Its competing phases and elements may have used any of our builds. Put on one zero, their energies agreed within 0.13 meV per atom in nine of ten, but about one magnetic run in fifty ended in another state."}, "notes": ["A learned potential took the relaxation's first steps, and DFT finished it. No distortion of lower symmetry was looked for, except any that an order of spins or orbitals brings, so the crystal may be unstable against one.", "The values with spin–orbit coupling rest on a further run, with no atom moved. All the others leave it out.", "The hull is built from a list of measured and predicted phases of these elements, in the same method. Most of those were relaxed by a learned potential and then loosely by DFT, which in a few left the potential's cell as it was.", "In our tests the cohesive energies of 22 transition metals missed by 0.4 eV per atom on average, and a compound carries its elements' errors in proportion.", "A label such as Sc1 counts that element's sites, in the structure's order.", "The formation energy is relative to hcp Sc (ferromagnetic in r²SCAN, unlike the real metal; the moments lower that metal by about 40 meV per Sc atom), rhombohedral Sb and O₂ molecules.", "The gap in r²SCAN is typically 20 to 30% too narrow, by our tests."], "structure": {"cell": {"a": 7.142, "b": 9.998, "c": 7.087}, "sites": [["Sc", "4a", 0.0268, 0, 0], ["Sc", "8c", 0.2326, 0.2635, 0.7546], ["Sb", "4a", 0.5009, 0, 0], ["O", "4b", 0, 0.1282, 0.25], ["O", "4b", 0, 0.5812, 0.25], ["O", "4b", 0, 0.857, 0.25], ["O", "8c", 0.1942, 0.3681, 0.0399], ["O", "8c", 0.2096, 0.3755, 0.4679]], "relaxed_in": "r²SCAN", "before_relaxation": {"source": "a calculated one from the Alexandria database", "space_group": "C222_1", "cell": {"a": 7.22, "b": 10.097, "c": 7.155}, "sites": [["Sc", "4a", 0.0301, 0, 0], ["Sc", "8c", 0.2325, 0.2632, 0.755], ["Sb", "4a", 0.5012, 0, 0], ["O", "4b", 0, 0.1281, 0.25], ["O", "4b", 0, 0.5829, 0.25], ["O", "4b", 0, 0.8569, 0.25], ["O", "8c", 0.1936, 0.367, 0.0399], ["O", "8c", 0.2109, 0.3757, 0.468]]}}, "values": {"formation_energy_eV_per_atom": -3.096, "energy_above_hull_meV_per_atom": 58, "cohesive_energy_eV_per_atom": 6.23, "band_gap_eV": 4.07, "gap_is_direct": false, "least_direct_gap_eV": 4.08, "density_g_per_cm3": 4.84, "volume_Å3_per_atom": 11.5, "magnetic_order": "none", "formation_energy_with_spin_orbit_eV_per_atom": -3.093, "band_gap_with_spin_orbit_eV": 4.07, "least_direct_gap_with_spin_orbit_eV": 4.07, "dimensions_of_bonding": 3, "is_polar": false, "nearest_neighbours_Å": {"Sb–O": 1.93, "Sc–O": 2.05}, "neighbours": {"Sc1": "8 O (6 at 2.20 to 2.28 and 2 at 2.73 Å) [distorted ScO₈ cube]", "Sc2": "7 O at 2.05 to 2.33 Å", "Sb": "6 O (2 at 1.93, 2 at 1.95 and 2 at 1.97 Å) [SbO₆ octahedron, angles 80 to 99°]", "O1": "4 Sc at 2.20 Å", "O2": "2 Sb at 1.95 Å (131° apart) and 2 Sc at 2.27 Å", "O3": "4 Sc (2 at 2.05 and 2 at 2.28 Å)", "O4": "1 Sb at 1.93 Å and 3 Sc (1 at 2.08, 1 at 2.29 and 1 at 2.73 Å)", "O5": "1 Sb at 1.97 Å and 3 Sc (1 at 2.09, 1 at 2.27 and 1 at 2.33 Å)"}, "shortest_distances_of_other_pairs_Å": {"Sc–Sc": 3.32, "Sc–Sb": 3.37, "Sb–Sb": 3.54}, "lowest_mixture_of_other_formulas": [{"formula": "Sc11Sb3O24", "space_group": "P1", "share_of_atoms": 0.864, "formation_energy_eV_per_atom": -3.249, "structure_is_by_analogy": true}, {"formula": "ScSbO4", "space_group": "P2_1/c", "share_of_atoms": 0.136, "formation_energy_eV_per_atom": -2.556, "structure_is_from": "OQMD"}], "energy_above_that_mixture_meV_per_atom": 58}, "notes_on_the_results": {"notes": ["Through its 8 O, Sc1 shares edges with 10 Sc and 2 Sb. Through its 7 O, Sc2 shares edges with 7 Sc and 2 Sb, and corners with 1 Sc and 2 Sb. Through its 6 O, Sb shares edges with 6 Sc, and corners with 4 Sc and 2 Sb (Sb–O–Sb 131°).", "Another structure of this formula, one built by analogy with a form of Y₃SbO₇, in space group Cmcm, lies 1 meV per atom above the crystal, which counts as a tie, and has nearly the same volume.", "The relaxed crystal is itself among the listed phases, one from Alexandria.", "No moments survive from a start with parallel spins.", "The band gap is indirect, from the zone-boundary point k = (0, 1, 0) to Γ. The least direct gap lies at the zone-boundary point k = (0, 1, 0). Here k is in the reciprocal axes of the conventional cell."]}, "run_times": {"relaxation_and_ground_state": ["The learned potential PET-MAD, first guess at the structure, which DFT may not use (22 atoms): 15 s on 4 vCPUs (AMD EPYC).", "r²SCAN single point, 3 runs (22 atoms): from 17 s (36 k-points) to 37 s (48 k-points, spin-polarised) on 4 vCPUs (AMD EPYC), summing to 88 s.", "r²SCAN relaxation (22 atoms, 48 k-points, 6 steps): 13 s on 16 vCPUs (AMD EPYC).", "r²SCAN single point with band energies (22 atoms, 48 k-points, bands at 53 k-points): 16 s on 16 vCPUs (AMD EPYC).", "r²SCAN single point with band energies (22 atoms, 48 k-points, bands at 8 k-points): 22 s on 4 vCPUs (AMD EPYC).", "r²SCAN+SOC single point with band energies (22 atoms, 36 k-points, bands at 10 k-points): 20 s on 16 vCPUs (AMD EPYC).", "Together these used 21 vCPU-minutes."]}}